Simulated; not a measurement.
{"formula": "BaCo2Sn4O11", "space_group": "C2/c", "property": "Mössbauer parameters", "of": {"nucleus": "119Sn"}, "method": {"name": "r²SCAN", "program": "dft", "known_error": "In our tests its isomer shifts missed 27 measured ones by 0.12 mm/s on average, and its splittings were typically a quarter off, and too large for tin(II)."}, "notes": ["The parameters are for atoms at rest. Velocities are for the γ ray of 23.87 keV. They are calculated without the U, on the structure and in the magnetic order that r²SCAN+U gave. The splitting has the sign of eQVzz, for the excited level's tabulated quadrupole moment Q of −132 mb (Stone, IAEA, INDC(NDS)-0833, 2021). A site's number counts its element's sites in the structure's order.", "The hyperfine field rests on the calculated magnetic order, leaves out its orbital and dipolar parts, and isn't given as a value. At Sb in Pd₂MnSb it was 15% too large (Phys. Rev. C 13, OSTI 7362589).", "The isomer shift is against CaSnO₃ or SnO₂, from the density at the nucleus by a straight line that is fitted to the measured shifts of 27 sites. How well it ranks similar crystals hasn't been tested.", "Spin–orbit coupling is left out, which can move the gradients at and beside Sn. In our tests it moved some heavy elements' by next to nothing, and Bi's in Bi₂Se₃ by over half.", "The gradients are those of the magnetic state, whose order, uneven filling of the orbitals or slight distortion can give a site a gradient or an asymmetry that the structure's symmetry forbids.", "The remaining notes are on the crystal's structure and ground state.", "In our tests on oxides, the gap in r²SCAN with a U missed measured ones by 0.5 eV on average, and was about as often too wide as too narrow.", "r²SCAN+U can choose the wrong magnetic order, or give one to a crystal that really has none."], "caution": "The crystal's structure or ground state is in some doubt; see the notes after the results.", "values": {"sites": {"Sn1": {"isomer_shift_mm_per_s": 0.21, "quadrupole_splitting_mm_per_s": -0.66, "Vzz_1e21_V_per_m2": 7.83, "asymmetry": 0.32, "Vzz_axis": "at 80° to its shortest bond (to O)", "contact_hyperfine_field_T": null}, "Sn2": {"isomer_shift_mm_per_s": 0.21, "quadrupole_splitting_mm_per_s": -0.73, "Vzz_1e21_V_per_m2": 8.64, "asymmetry": 0.33, "Vzz_axis": "at 81° to its shortest bond (to O)", "contact_hyperfine_field_T": null}, "Sn3": {"isomer_shift_mm_per_s": 0.24, "quadrupole_splitting_mm_per_s": -0.36, "Vzz_1e21_V_per_m2": 4.19, "asymmetry": 0.43, "Vzz_axis": "towards a neighbouring O", "contact_hyperfine_field_T": null}}, "mean_isomer_shift_mm_per_s": 0.22}, "structure": {"cell": {"a": 6.079, "b": 10.611, "c": 14.092, "beta": 89.94}, "sites": [["Ba", "4e", 0, 0.1681, 0.25], ["Co", "4c", 0.25, 0.25, 0], ["Co", "4e", 0, 0.8317, 0.25], ["Sn", "4a", 0, 0, 0], ["Sn", "4d", 0.25, 0.25, 0.5], ["Sn", "8f", 0.0079, 0.4971, 0.3538], ["O", "4e", 0, 0.6449, 0.25], ["O", "8f", 0.0042, 0.3262, 0.4188], ["O", "8f", 0.0083, 0.1636, 0.5773], ["O", "8f", 0.2209, 0.425, 0.2472], ["O", "8f", 0.2369, 0.0849, 0.0815], ["O", "8f", 0.2425, 0.0862, 0.4173]], "relaxed_in": "r²SCAN+U (U = 2.3 eV on Co)", "starting_structure": "a calculated one from the Materials Project"}, "ground_state": {"method": "r²SCAN+U", "program": "dft", "energy_above_hull_meV_per_atom": 0, "magnetic_order": "antiferromagnetic"}, "notes_on_the_results": {"notes": ["At Sn1 the calculation gives a contact hyperfine field of size 0.0 to 5.0 T.", "At Sn2 the calculation gives a contact hyperfine field of zero.", "At Sn3 the calculation gives a contact hyperfine field of size 0.7 to 1.7 T.", "By Löwdin's projections, Sn1's valence shell holds 0.82 s and 1.49 p electrons, of which the p orbital along the axis of Vzz holds 0.49 electrons, and the two across it 0.50 each on average; Sn2's valence shell holds 0.82 s and 1.49 p electrons, of which the p orbital along the axis of Vzz holds 0.49 electrons, and the two across it 0.50 each on average; Sn3's valence shell holds 0.84 s and 1.46 p electrons, of which the p orbital along the axis of Vzz holds 0.48 electrons, and the two across it 0.49 each on average. These counts move charge from anions to cations, so they compare only between sites with like neighbours, and to about 0.03 electron. In our tests an imbalance of under 0.2 electron followed the gradient poorly. In a few test crystals an s electron was worth about +3.6 mm/s of shift, and a p electron −0.4.", "The remaining notes are on the crystal's structure and ground state.", "The electrons with a U may settle in several states, and this is the lowest that a search found in this cell."]}, "run_times": {"this_property": ["r²SCAN single point, 3 runs (72 atoms, spin-polarised): from 3.1 min (16 k-points) to 10 min (54 k-points) on 16 vCPUs (AMD EPYC), summing to 21 min.", "r²SCAN single point with electric field gradients (72 atoms, 54 k-points, spin-polarised): 8.2 min on 16 vCPUs (AMD EPYC).", "Together these used 7.8 vCPU-hours."]}}